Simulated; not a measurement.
{"formula": "Li8N2Te", "space_group": "I4_1md", "property": "point defect", "of": {"defect": "O on N's site"}, "method": {"name": "r²SCAN supercell at one k-point, searched from several starting structures in PBEsol, relaxed in VASP, given its energies by single points in our DFT code, corrected for its size, and set against HSE06's band edges", "program": "VASP 6.6.1 for the supercells' structures, with our DFT code for their energies, our DFT code for the band edges and the permittivity, and pydefect 0.10.1 for the correction", "known_error": "Twenty donors' levels were 0.15 eV from measured ones on average, but the seven deeper than 0.1 eV were 0.4 off and the worst 1.4; formation energies were 0.5 eV off for Schottky and Frenkel pairs, nearly all in halides, and a like calculation of neutral oxygen vacancies was 0.8 eV off. All those tests but the oxygen vacancies' had VASP's energies for the supercells, and not our DFT code's. The cells weren't relaxed again in our DFT code, which would usually change the energies only slightly."}, "notes": ["Charges from +1 to −1 were calculated, in a supercell of 88 atoms whose images lie 10.1 Å apart. There, at one mean-value k-point, away from Γ, VASP relaxed twelve defect structures with PBEsol, and then, with r²SCAN, the best at each charge that the defect held. A relaxation stops, often at its first step in the second functional, once it is predicted to gain under 4 meV more in the first or 8 meV in the second, and that gain is counted. One that runs out of steps may have up to 50 meV left. The size correction (after Kumagai and Oba) uses a static permittivity of 14.9 to 15.2 by axis.", "The remaining notes are on the crystal's structure and ground state.", "The gap in r²SCAN is typically 20 to 30% too narrow, by our tests."], "caution": "Some of these results are doubtful; see the notes after them.", "structure": {"cell": {"a": 7.167, "c": 10.191}, "sites": [["Li", "4a", 0, 0, 0], ["Li", "4a", 0, 0, 0.4178], ["Li", "8b", 0, 0.1542, 0.1845], ["Li", "16c", 0.1861, 0.2456, 0.5476], ["N", "8b", 0, 0.269, 0.3759], ["Te", "4a", 0, 0, 0.7296]], "relaxed_in": "r²SCAN", "starting_structure": "a calculated one from the Materials Project"}, "values": {"host_band_gap_eV": 3.39, "stable_charges": null, "transition_levels": [{"charges": "+1/0", "above_valence_band_eV": null, "below_conduction_band_eV": null}], "formation_energy_with_fermi_level_at_valence_band_top_eV": {"+1": -1.0, "0": null}, "formation_energy_with_fermi_level_in_mid_gap_eV": 0.7, "growth_for_these_energies": {"favours_the_defect": "most", "chemical_potentials_from_elements_at_0_K_eV": {"O": -5.95, "N": -1.92}, "in_equilibrium_with": ["elemental Li", "solid Li₂Te from the Materials Project", "solid Li₂O from the Materials Project"]}}, "ground_state": {"method": "r²SCAN", "program": "our DFT code", "energy_above_hull_meV_per_atom": 0, "magnetic_order": "none"}, "notes_on_the_results": {"notes": ["Aligned by the mean electrostatic potential, HSE06's valence-band top lies 0.53 eV below r²SCAN's, and its conduction-band bottom 0.10 eV below r²SCAN's, whose gap is 2.96 eV with the supercell's settings. These values leave out spin–orbit coupling, which narrows the ground state's gap by 0.04 eV. Unless it is said below, a deep level stays put while those edges move, so its depth changes by that edge's shift.", "The formation energies and levels are from single points in our DFT code with r²SCAN, at the same k-point, on the structures that VASP relaxed: the perfect cell's and the defect's at charges of +1, 0 and −1. The elements' energies are our DFT code's too, as the chemical potentials are. The structures, the spins, the orbitals that decide which states count and the trapped electron's binding are VASP's. So are r²SCAN's own gap and band edges above.", "The level (+1/0) isn't settled: at a charge of 0, the search for a trapped electron found only one that has at most a quarter of its orbital on any one atom, and whose depth this method can't give. Such a carrier can still be a small polaron that one atom shares with its neighbours. By r²SCAN or r²SCAN+rVV10, with the self-interaction taken out, most that we examined had over two thirds of their orbital on seven atoms. Whatever that state's energy, the charges +1 and −1 cross 3.20 eV above the valence-band top and 0.19 eV below the conduction-band bottom, so the donor level is at least that deep.", "At a charge of +1, it has 6 Li at 1.98 to 2.07 Å, where N had 9 Li at 1.97 to 2.21 Å (of which 3 Li are now 2.48 to 2.64 Å away). At a charge of −1, it has 7 Li at 1.80 to 2.05 Å, where N had 9 Li at 1.97 to 2.21 Å (of which 2 Li are now 3.33 Å away), and lies 0.8 Å off the site.", "These further numbers aren't settled. A state at a charge of 0 isn't counted, since a carrier might trap itself more deeply. If it is counted, then by r²SCAN's own states, at +1, 0 and −1, (+1/0) lies 0.58 eV below the conduction-band bottom. At a charge of 0 the search for a trapped electron found one that is bound by 0.87 eV, but only 16% of it lies on its leading atom. The distortion that traps the electron costs 0.75 eV, so that its light would peak at 1.77 eV.", "Whether a charge more negative than 0 is stable isn't known, since that turns on an energy that this method can't give.", "These numbers aren't settled, and are only for information. The charges that came out stable are +1 and −1. With the Fermi level at the valence-band top, the formation energy came out at 2.36 eV or less at a charge of 0 and 5.40 eV at −1. A bound isn't a run's energy, but that of the next charge with a weakly bound carrier added. Counted from the valence-band top, the runs put the level (+1/−1) at 3.20 eV.", "N₂ and O₂ are taken as no richer than at 1000 K and 1 bar, and all else is at 0 K. With the Fermi level less than 1.00 eV above the valence-band top its energy is below zero, so it would form until it had pushed the Fermi level back.", "Only the nearest neighbours are listed, so longer bonds may be left out. HSE06 often makes so wide a gap too narrow, by a few tenths of an eV or, in the widest, by over 2 eV, so levels may lie further from one edge or both than is given, and one just inside the true gap may be missed. The edges' error also passes into the formation energies of charged states, and of those with a shallow or localised carrier."]}, "run_times": {"this_property": ["Our DFT code, r²SCAN single point (22 atoms, 75 k-points): 12 s on 4 vCPUs (AMD EPYC).", "Our DFT code, HSE06 single point with band energies (22 atoms, 75 k-points, bands at 4 k-points): 1.8 min on 16 vCPUs (AMD EPYC).", "Our DFT code, r²SCAN single point with band energies (22 atoms, 75 k-points, bands at 4 k-points): 11 s on 4 vCPUs (AMD EPYC).", "Our DFT code, r²SCAN DFPT Γ-point phonons, permittivity and Born charges with their ground state (22 atoms, 75 k-points, further k-points of its own for the field's response): 39 s on 16 vCPUs (AMD EPYC).", "pydefect, finite-size charge corrections, 23 runs: 2 to 8 s each on 4 vCPUs (AMD EPYC), summing to 95 s.", "Our DFT code, r²SCAN single point, 4 runs (88 atoms, 1 k-point): from 33 s (charged cell) to 75 s (spin-polarised) on 4 vCPUs (Intel Xeon), summing to 3.2 min.", "Its runs, timed or not, include those on the perfect crystal, and any on an element, but not those behind its hull of competing phases."]}}